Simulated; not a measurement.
{"formula": "MnRuIrSi", "space_group": "F-43m", "property": "magnetic ground state among collinear orders", "method": {"name": "r²SCAN", "program": "dft", "known_error": "On metals of V to Ni other than oxides and halides in our tests, it told rightly whether a magnet has a net moment or is an antiferromagnet in 82 of 96, made strong magnets' net moments 14% too large on average, and gave moments to 13 of 22 that have no magnetic order. Its competing phases and elements may have used any of our builds. Put on one zero, their energies agreed within 0.13 meV per atom in nine of ten, but about one magnetic run in fifty ended in another state."}, "notes": ["The moments are spins alone, and a site's is that within a sphere whose radius is about 0.4 of its atom's shortest bond.", "The values with spin–orbit coupling rest on a further run, with no atom moved and the spins started along c. All the others leave it out.", "Plain r²SCAN's moments in the antiferromagnetic metals that we tested were about right where the measured ones are large, but 1 to 2 μB too high where those are about 2 μB or less. Plain r²SCAN also gives moments, small or large, to many metals that have no magnetic order."], "caution": "Some of these results are doubtful; see the notes after them.", "structure": {"cell": {"a": 5.933}, "sites": [["Mn", "4a", 0, 0, 0], ["Ru", "4c", 0.25, 0.25, 0.25], ["Ir", "4d", 0.75, 0.75, 0.75], ["Si", "4b", 0.5, 0.5, 0.5]], "relaxed_in": "r²SCAN", "starting_structure": "a calculated one from the Alexandria database"}, "values": {"magnetic_order": "antiferromagnetic", "kind_of_order_is_decided_in_this_method": true, "net_moment_μB_per_formula_unit": 0.0, "site_moments_μB": {"Mn": [3.61, -3.61], "Ru": [0.37, -0.37, 0.17, -0.17], "Ir": [0.31, -0.31, 0.13, -0.13]}, "with_spin_orbit": {"sizes_of_spin_moments_μB": {"Mn": 3.6, "Ru": {"from": 0.17, "to": 0.36}, "Ir": {"from": 0.13, "to": 0.29}}}, "without_it_on_the_same_k_points": {"sizes_of_spin_moments_μB": {"Mn": 3.61, "Ru": {"from": 0.17, "to": 0.37}, "Ir": {"from": 0.14, "to": 0.3}}}, "list_of_orders": [{"order": "the ground state's order (spins opposed in 1/4 of the Mn–Mn pairs at 4.19 Å and half at 5.93 Å)", "energy_meV_per_magnetic_atom": -0.3}, {"order": "parallel spins", "energy_meV_per_magnetic_atom": 0}, {"order": "spins opposed in half of the Mn–Mn pairs at 4.19 Å and all at 5.93 Å", "energy_meV_per_magnetic_atom": 8.9}, {"order": "spins opposed in 1/3 of the Mn–Mn pairs at 4.19 Å and 1/3 at 5.93 Å", "energy_meV_per_magnetic_atom": 45}]}, "ground_state": {"method": "r²SCAN", "program": "dft", "energy_above_hull_meV_per_atom": 10}, "notes_on_the_results": {"notes": ["By their coarse meshes of k-points, the list's energies can be several meV off.", "Spins are opposed in 1/4 of the Mn–Mn pairs at 4.20 Å and in half at 5.93 Å. The spins form (111) layers 3.4 Å apart, two up and two down.", "This is the lowest state found from six collinear starts. The list's distances and energies, per Mn, are from rougher runs with fewer k-points, on the structure relaxed from parallel spins. With the two compared states relaxed and with the full k-points, this state lies 4.8 meV per Mn below parallel spins. The list leaves out further states, from +92 up.", "In its magnetic order, a distortion strains the crystal by up to 0.2% and shifts atoms by up to 0.03 Å, which is averaged out in the structure that is given."]}}